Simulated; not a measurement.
{"formula": "C17H17BrN2", "space_group": "P-1", "property": "orbital make-up of the electronic states", "method": {"name": "r²SCAN+rVV10, with Löwdin's projections of the states", "program": "our DFT code", "known_error": "In our tests on 61 crystals, our DFT code and VASP agreed within 0.05 eV on a centre and 1 point on a share nine times in ten, but another choice of orbitals often changes a share by 10 to 60% of itself, and typically moves a centre by 0.1 eV, or by 0.3 for an early metal's d and 0.7 for a metal's p."}, "notes": ["Our DFT code projects the states on free atoms' orbitals, made orthogonal by Löwdin's method, and our own script averages over energy, so counts and shares are approximate.", "A shell's centre is the mean energy of the middle 80% of its filled states, over all its element's atoms, and its marks are the means around their 10% and 90% points. Its count includes its share of the bonds, so a formally empty shell has one too.", "What a shell has below the lowest energy that is counted, as in the 2s bands of N, O and F, is left out, so its count can be short.", "Energies are from the valence-band top, and states are counted down to −12 eV. A shell may have gaps between its marks, so its centre is a mean and needn't be a level. Weight in a distant band can pull a mark far out, and the centre too.", "The shares of the highest filled and the lowest empty state are means over any states that are degenerate with them. Those within 0.3 eV can differ, since a flatter band nearby can outweigh that state.", "The rest of the states lies in shells that aren't named, such as most elements' outer s, or in no orbital, as between the atoms.", "These states are calculated without spin–orbit coupling, which would split Br 4p.", "The remaining notes are on the crystal's structure and ground state.", "In a crystal of molecules, the gap in r²SCAN+rVV10 was typically 35 to 45% narrower than by G₀W₀ in our tests."], "values": {"filled_shells": {"C 2p": {"electrons_per_atom": 2.8, "centre_eV": -5.08, "lower_mark_eV": -9.3, "upper_mark_eV": -1.5}, "H 1s": {"electrons_per_atom": 0.7, "centre_eV": -5.63, "lower_mark_eV": -9.8, "upper_mark_eV": -3.0}, "N 2p": {"electrons_per_atom": 3.4, "centre_eV": -4.13, "lower_mark_eV": -8.9, "upper_mark_eV": -0.2}, "Br 4p": {"electrons_per_atom": 5.0, "centre_eV": -2.96, "lower_mark_eV": -6.0, "upper_mark_eV": -1.4}}, "shares_within_0.3_eV_of_the_valence_band_top_percent": {"C 2p": 55, "N 2p": 35, "H 1s": 2, "Br 4p": 1, "the rest": 7}, "shares_within_0.3_eV_of_the_conduction_band_bottom_percent": {"C 2p": 86, "H 1s": 3, "Br 4p": 1, "N 2p": 1, "the rest": 9}, "shares_of_the_highest_filled_state_percent": {"C 2p": 54, "N 2p": 37, "H 1s": 2, "the rest": 6}, "shares_of_the_lowest_empty_state_percent": {"C 2p": 81, "H 1s": 4, "Br 4p": 2, "N 2p": 1, "the rest": 12}}, "structure": {"cell": {"a": 6.95, "b": 9.215, "c": 11.274, "alpha": 76.17, "beta": 73.39, "gamma": 86.02}, "sites": [["C", "2i", 0.0055, 0.0031, 0.1555], ["C", "2i", 0.054, 0.3764, 0.2573], ["C", "2i", 0.0677, 0.0608, 0.6172], ["C", "2i", 0.0574, 0.9271, 0.2644], ["C", "2i", 0.0814, 0.4573, 0.3413], ["C", "2i", 0.1186, 0.4324, 0.1263], ["C", "2i", 0.1695, 0.9125, 0.8368], ["C", "2i", 0.1689, 0.5971, 0.2899], ["C", "2i", 0.212, 0.5717, 0.0748], ["C", "2i", 0.2401, 0.973, 0.6076], ["C", "2i", 0.2314, 0.6545, 0.1584], ["C", "2i", 0.2515, 0.8386, 0.2552], ["C", "2i", 0.2897, 0.9006, 0.718], ["C", "2i", 0.358, 0.3293, 0.8209], ["C", "2i", 0.3925, 0.6469, 0.4056], ["C", "2i", 0.3997, 0.3063, 0.6855], ["C", "2i", 0.4533, 0.2141, 0.9102], ["H", "2i", -0.0165, 0.2675, 0.2947], ["H", "2i", 0.0309, 0.1213, 0.5315], ["H", "2i", 0.0356, 0.4103, 0.4431], ["H", "2i", 0.0957, 0.3671, 0.0634], ["H", "2i", 0.1035, 0.9945, 0.0638], ["H", "2i", 0.2113, 0.8575, 0.9223], ["H", "2i", 0.1952, 0.3229, 0.8637], ["H", "2i", 0.2685, 0.6122, -0.0273], ["H", "2i", 0.3344, 0.9625, 0.5153], ["H", "2i", 0.2892, 0.3704, 0.6416], ["H", "2i", 0.3641, 0.9071, 0.2665], ["H", "2i", 0.3736, 0.6866, 0.4925], ["H", "2i", 0.3709, 0.1895, 0.6906], ["H", "2i", 0.3824, 0.5251, 0.4338], ["H", "2i", 0.402, 0.4423, 0.8178], ["H", "2i", 0.3963, 0.1021, 0.9225], ["H", "2i", 0.4119, 0.2399, 1.0041], ["N", "2i", 0.2188, 0.698, 0.3543], ["N", "2i", 0.3248, 0.7962, 0.1312], ["Br", "2i", 0.4732, 0.2183, 0.2915]], "relaxed_in": "r²SCAN+rVV10", "starting_structure": "a measured one from the Crystallography Open Database"}, "ground_state": {"method": "r²SCAN+rVV10", "program": "our DFT code", "energy_above_hull_meV_per_atom": 213, "magnetic_order": "none"}, "run_times": {"this_property": ["Our DFT code, r²SCAN+rVV10 single point with density of states (74 atoms, 36 k-points, 378-point k-mesh for the density of states): 3.2 min on 16 vCPUs (AMD EPYC)."]}}